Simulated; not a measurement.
{"formula": "Mn3Ni12Ge", "space_group": "P4/mmm", "property": "magnetic ground state among collinear orders", "method": {"name": "r²SCAN", "program": "dft", "known_error": "On metals of V to Ni other than oxides and halides in our tests, it told rightly whether a magnet has a net moment or is an antiferromagnet in 82 of 96, made strong magnets' net moments 14% too large on average, and gave moments to 13 of 22 that have no magnetic order. Its competing phases and elements may have used any of our builds. Put on one zero, their energies agreed within 0.13 meV per atom in nine of ten, but about one magnetic run in fifty ended in another state."}, "notes": ["The moments are spins alone, and a site's is that within a sphere whose radius is about 0.4 of its atom's shortest bond.", "A label such as Mn1 counts that element's sites, in the structure's order.", "Moments that are too large can reverse the polarisation's sign, as they do in iron.", "In our tests r²SCAN made most magnetic metals' net moments too large, a few by over half. A weak moment can be several times too large, and even a large one may not be real."], "caution": "Some of these results are doubtful; see the notes after them.", "values": {"magnetic_order": "ferromagnetic", "kind_of_order_is_decided_in_this_method": true, "net_moment_μB_per_formula_unit": 17.47, "magnetisation_T": 1.14, "site_moments_μB": {"Mn1": 3.54, "Mn2": 3.55, "Ni1": 0.76, "Ni2": 0.35, "Ni3": 0.73, "Ni4": 0.75, "Ni5": 0.5}, "spin_polarisation_at_fermi_level_percent": -26, "list_of_orders": [{"order": "parallel spins", "energy_meV_per_magnetic_atom": 0}, {"order": "spins opposed in none of the Mn1–Mn2 pairs at 3.53 Å, none of the Mn1–Mn1 pairs at 3.55 Å and half of the Mn2–Mn2 pairs at 7.07 Å", "energy_meV_per_magnetic_atom": 7.0}, {"order": "spins opposed in none of the Mn1–Mn2 pairs at 3.53 Å, 1/4 of the Mn1–Mn1 pairs at 3.55 Å and none of the Mn2–Mn2 pairs at 7.07 Å", "energy_meV_per_magnetic_atom": 67}, {"order": "spins opposed in all of the Mn1–Mn2 pairs at 3.53 Å, none of the Mn1–Mn1 pairs at 3.55 Å and none of the Mn2–Mn2 pairs at 7.07 Å", "energy_meV_per_magnetic_atom": 76}]}, "structure": {"cell": {"a": 3.554, "c": 14.133}, "sites": [["Mn", "1a", 0, 0, 0], ["Mn", "2g", 0, 0, 0.2499], ["Ni", "1c", 0.5, 0.5, 0], ["Ni", "1d", 0.5, 0.5, 0.5], ["Ni", "2h", 0.5, 0.5, 0.2517], ["Ni", "4i", 0, 0.5, 0.1254], ["Ni", "4i", 0, 0.5, 0.3764], ["Ge", "1b", 0, 0, 0.5]], "relaxed_in": "r²SCAN", "starting_structure": "a calculated one from the Alexandria database"}, "ground_state": {"method": "r²SCAN", "program": "dft", "energy_above_hull_meV_per_atom": 4}, "notes_on_the_results": {"notes": ["By their coarse meshes of k-points, the list's energies can be several meV off.", "The polarisation is averaged over about 0.1 eV, and is negative since it favours the minority spin.", "This is the lowest state found from 15 collinear starts. The list's distances and energies, per magnetic atom, are from rougher runs with fewer k-points, on the structure relaxed from parallel spins. With the two compared states relaxed and with the full k-points, the best other state lies 6.8 meV per magnetic atom higher. The list leaves out further states, from +90 up. The atoms that count as magnetic here are all of the Mn and 7/12 of the Ni."]}}